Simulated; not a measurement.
{"formula": "GaAs", "crystal": "GaAs", "space_group": "F-43m", "property": "how much a point defect lowers the lattice thermal conductivity", "of": {"defect": "Ta on Ga's site", "site": "4a (0, 0, 0)", "charge": 2, "unpaired_electrons": 0, "guest's_distance_from_that_site_in_r²SCAN_Å": 0.0, "masses_amu": {"Ta": 180.9, "Ga": 69.7}, "1e20_per_cm3_as_percent_of_the_atoms": 0.23}, "series": ["Defects on Ga's site in GaAs, at a charge of +2, as scatterers of heat", "Ta on Ga's site in GaAs, at each charge, as a scatterer of heat", "Ta on Ga's site in different crystals, at a charge of +2, as a scatterer of heat"], "method": {"programs": "VASP 6.6.1 for the forces, phono3py 4.13 for three-phonon scattering and the Boltzmann equation, FourPhonon 1.3 for four-phonon scattering, and our own scripts for the sum over the three lowest branches, isotope scattering (by Tamura's formula), relaxations, force constants and T-matrix", "steps": ["The defect's spin and starting structure were taken from a separate search of ours in VASP, among several structures. By that search's energies in r²SCAN, set against HSE06's band edges, this is its stable charge for Fermi levels from 0 to 0.18 eV above the valence-band top, in a gap of 1.36 eV.", "It was relaxed in r²SCAN in supercells of 64 and 216 sites, and from r²SCAN's structure in HSE06 and in PBEsol in 64, each at that method's own lattice constants, in a uniform background charge. Since one k-point can distort a defect in the small supercell, r²SCAN relaxed it there with 4 symmetric ones, and the force that one alone then leaves was taken out of the other two methods' relaxations. Its distances and stretching constants are given for the large supercell in r²SCAN, and for the small one in the other two.", "In each of those, force constants were calculated for the guest and its first neighbours, and for any far-moved or spin-bearing atoms and their neighbours, by moves of ±0.02 Å, with symmetry used for equivalent atoms. In r²SCAN's small supercell that was done for the nearest 17 atoms, out to about the second neighbours, and every method takes the outer ones' part from there. HSE06 and PBEsol take the change from the small supercell to the large one from r²SCAN. Further out, to about 11 Å, the change in the force constants comes from the defect's strain and the pure crystal's third-order constants.", "Each phonon's rate of scattering is the T-matrix's, which holds to all orders for one defect in an endless crystal (after Mingo and others, 2010). It's averaged over the defect's orientations, multiplied by the concentration, and added to the phonon's other rates. A rate that is given for a frequency is a weighted mean over the phonons within about 12% of it, each scaled to it as the fourth power (or within about 20% and as the square, for the pure crystal's). So near a sharp resonance it can be far from the rate at that very frequency. Mass and bonds interfere, so their separate parts don't add up to the whole. A resonance here is a frequency at which one scattering channel's phase shift rises through an odd multiple of π/2, where that channel scatters as strongly as it can. It may be sharp or very broad, and is counted only if the shift goes on by at least 0.1π before it falls back. The shifts are found with the crystal's spectrum smoothed over about 0.2% of its highest frequency, so a resonance that needs a sharper feature of that spectrum, such as a flat band's edge, isn't counted. In 200 tests on coarser grids of frequencies and wavevectors, 96% gave the same result within 3%. In the others the lowest resonance moved by up to 60%, or was found on only one grid.", "The pure crystal was relaxed in each method, at 0 K and with no thermal expansion. HSE06's was relaxed in r²SCAN with the hybrid's change in the forces and stress added, as found in a supercell of 64 atoms.", "Its harmonic force constants come from moving each atom by ±0.02 Å, in r²SCAN in a supercell of 216 atoms. HSE06's and PBEsol's are those, plus the method's own difference from r²SCAN in 64 atoms. Each supercell has one k-point, away from Γ, and a cutoff of 420 eV. The host's Ga has its d shell in the PAW core. The dipoles' long-range part has VASP's Born charges in PBEsol, and the electronic permittivity in r²SCAN from our DFT code. It's multiplied by 1.01 in HSE06 and 0.88 in PBEsol, as fitted to their distant force constants.", "Its third- and fourth-order constants were fitted to the forces in small, randomly shaken supercells, in r²SCAN and in PBEsol. HSE06 has no fit of its own. It takes r²SCAN's, with the third order multiplied by 1.03, the ratio of the two methods' cubic forces in one shaken supercell.", "The conductivity is the lattice's alone, with three-phonon, four-phonon and natural isotope scattering, and is a mean over directions unless one is named. Relaxation times were summed over a mesh of 29,791 wavevectors, except in the three lowest branches, which our own script summed over 6,000 distinct ones that crowd towards Γ. There the three- and four-phonon rates are interpolated, with the three-phonon ones near Γ calculated on meshes two and four times as fine. For longer waves than were calculated, both are taken to fall as the square of the frequency. What the full solution of the Boltzmann equation adds to the relaxation times' result was taken from a mesh of 9,261 wavevectors, and the tunnelling between branches was added."], "known_error": "This method missed our pass mark against measurements at 300 K. For 11 impurities that give few free carriers, r²SCAN's added thermal resistivity is typically off by a factor of 1.6, either way, where the mark was 1.5. The worst three are off by 2.5 to 3, and the conductivity itself typically by 22%. Of 21 pairs of their samples that differ clearly, 15 are in the right order. A twelfth impurity gave no result. It's much worse for dopants that give free carriers. For five in Si, 3C-SiC and GaN, the measured added resistivity is typically four times r²SCAN's, and can be far more, probably because the carriers' own scattering is left out. So these values aren't those of a crystal with that many free carriers. The change in the force constants is cut off beyond the nearest atoms, in every method alike. Against r²SCAN's own forces for a frozen sound wave, on ten dopants, that put the bonds' part of the scattering off by about 10% in the middle of the acoustic band, and by a typical factor of 1.5 (2.7 at worst) at the lowest frequencies tested, either way. Against published calculations of 12 defects, r²SCAN's added resistivity is within 40% for nine. For three shallow dopants it's about two to four times smaller than theirs, which we haven't explained."}, "results": {"r²SCAN": {"mean_conductivity_at_300_K_without_free_carriers_W_per_m_K": {"pure": 43.2, "1e17 per cm³": 43.1, "1e18 per cm³": 42.4, "1e19 per cm³": 37.3, "1e20 per cm³": 21.5, "1e21 per cm³": 8.5}, "defects_per_cm3_that_lower_it_by": {"a tenth": 6.8e+18, "half": 9.9e+19}, "with_1e20_defects_per_cm3": {"fall_at_300_K_percent": 50, "added_thermal_resistivity_at_300_K_m_K_per_kW": 23, "conductivity_at_300_K_with_part_of_the_scattering_W_per_m_K": {"the change of mass alone": 27.8, "the change of the bonds alone": 26.3}, "other_conductivities_W_per_m_K": {"at 200 K": {"pure": 70.5, "with_defects": 29.1}, "at 400 K": {"pure": 30.7, "with_defects": 17.3}, "at 600 K": {"pure": 19.0, "with_defects": 12.5}, "with boundaries that limit free paths to 20 nm, at 300 K": {"pure": 7.19, "with_defects": 4.96}, "with boundaries that limit free paths to 100 nm, at 300 K": {"pure": 16.6, "with_defects": 8.94}, "with boundaries that limit free paths to 1000 nm, at 300 K": {"pure": 31.2, "with_defects": 14.3}}, "below_which_half_of_the_heat_is_carried_by_relaxation_times_at_300_K": {"frequency_THz": {"pure": 1.8}, "free_path_nm": {"pure": 190}}, "mean_scattering_rates_of_phonons_at_300_K_per_ns": {"0.5 THz": {"by_the_defects": 0.087, "by_their_mass_alone": 0.031, "by_their_bonds_alone": 0.056, "in_the_pure_crystal": 2.2}, "1 THz": {"by_the_defects": 2.0, "by_their_mass_alone": 0.8, "by_their_bonds_alone": 1.2, "in_the_pure_crystal": 4.8}, "1.5 THz": {"by_the_defects": 25, "by_their_mass_alone": 15, "by_their_bonds_alone": 9.8, "in_the_pure_crystal": 9.0}, "2 THz": {"by_the_defects": 92, "by_their_mass_alone": 60, "by_their_bonds_alone": 43, "in_the_pure_crystal": 30}, "3 THz": {"by_the_defects": 53, "by_their_mass_alone": 22, "by_their_bonds_alone": 47, "in_the_pure_crystal": 49}, "4 THz": {"by_the_defects": 68, "by_their_mass_alone": 7.7, "by_their_bonds_alone": 36, "in_the_pure_crystal": 85}}}, "lowest_resonance": "none up to 4.7 THz, below which over 90% of the pure crystal's heat is carried", "the_guest's_neighbours": [{"to": "4 As", "distance_Å": 2.48, "stretching_constant_eV_per_Å2": 10.0}], "Ga's_neighbours_in_the_pure_crystal": [{"to": "4 As", "distance_Å": 2.46, "stretching_constant_eV_per_Å2": 5.9}], "principal_stiffnesses_against_moving_that_atom_alone_eV_per_Å2": {"Ta": [17.4, 17.4, 17.4], "Ga in the pure crystal": [9.6, 9.6, 9.6]}}, "HSE06": {"mean_conductivity_at_300_K_without_free_carriers_W_per_m_K": {"pure": 46.9, "1e17 per cm³": 46.8, "1e18 per cm³": 45.9, "1e19 per cm³": 39.6, "1e20 per cm³": 22.1, "1e21 per cm³": 8.68}, "defects_per_cm3_that_lower_it_by": {"a tenth": 5.7e+18, "half": 8.5e+19}, "with_1e20_defects_per_cm3": {"fall_at_300_K_percent": 53, "added_thermal_resistivity_at_300_K_m_K_per_kW": 24, "conductivity_at_300_K_with_part_of_the_scattering_W_per_m_K": {"the change of mass alone": 29.7, "the change of the bonds alone": 27.0}, "other_conductivities_W_per_m_K": {"at 200 K": {"pure": 76.5, "with_defects": 29.8}, "at 400 K": {"pure": 33.4, "with_defects": 17.9}, "at 600 K": {"pure": 20.8, "with_defects": 13.0}, "with boundaries that limit free paths to 20 nm, at 300 K": {"pure": 7.42, "with_defects": 4.97}, "with boundaries that limit free paths to 100 nm, at 300 K": {"pure": 17.3, "with_defects": 8.88}, "with boundaries that limit free paths to 1000 nm, at 300 K": {"pure": 33.3, "with_defects": 14.3}}, "below_which_half_of_the_heat_is_carried_by_relaxation_times_at_300_K": {"frequency_THz": {"pure": 1.8}, "free_path_nm": {"pure": 220}}, "mean_scattering_rates_of_phonons_at_300_K_per_ns": {"0.5 THz": {"by_the_defects": 0.091, "by_their_mass_alone": 0.029, "by_their_bonds_alone": 0.061, "in_the_pure_crystal": 1.9}, "1 THz": {"by_the_defects": 2.1, "by_their_mass_alone": 0.74, "by_their_bonds_alone": 1.3, "in_the_pure_crystal": 4.4}, "1.5 THz": {"by_the_defects": 26, "by_their_mass_alone": 12, "by_their_bonds_alone": 10, "in_the_pure_crystal": 7.9}, "2 THz": {"by_the_defects": 110, "by_their_mass_alone": 64, "by_their_bonds_alone": 49, "in_the_pure_crystal": 27}, "3 THz": {"by_the_defects": 58, "by_their_mass_alone": 23, "by_their_bonds_alone": 51, "in_the_pure_crystal": 50}, "4 THz": {"by_the_defects": 68, "by_their_mass_alone": 6.7, "by_their_bonds_alone": 38, "in_the_pure_crystal": 70}}}, "lowest_resonance": "none up to 4.8 THz, below which over 90% of the pure crystal's heat is carried", "the_guest's_neighbours": [{"to": "4 As", "distance_Å": 2.48, "stretching_constant_eV_per_Å2": 10.0}], "Ga's_neighbours_in_the_pure_crystal": [{"to": "4 As", "distance_Å": 2.45, "stretching_constant_eV_per_Å2": 6.1}], "principal_stiffnesses_against_moving_that_atom_alone_eV_per_Å2": {"Ta": [17.4, 17.4, 17.4], "Ga in the pure crystal": [10.0, 10.0, 10.0]}}, "PBEsol": {"mean_conductivity_at_300_K_without_free_carriers_W_per_m_K": {"pure": 36.9, "1e17 per cm³": 36.8, "1e18 per cm³": 36.1, "1e19 per cm³": 31.2, "1e20 per cm³": 18.5, "1e21 per cm³": 7.71}, "defects_per_cm3_that_lower_it_by": {"a tenth": 5.6e+18, "half": 1e+20}, "with_1e20_defects_per_cm3": {"fall_at_300_K_percent": 50, "added_thermal_resistivity_at_300_K_m_K_per_kW": 27, "conductivity_at_300_K_with_part_of_the_scattering_W_per_m_K": {"the change of mass alone": 24.3, "the change of the bonds alone": 21.8}, "other_conductivities_W_per_m_K": {"at 200 K": {"pure": 61.0, "with_defects": 25.5}, "at 400 K": {"pure": 26.2, "with_defects": 14.8}, "at 600 K": {"pure": 16.1, "with_defects": 10.5}, "with boundaries that limit free paths to 20 nm, at 300 K": {"pure": 6.14, "with_defects": 4.25}, "with boundaries that limit free paths to 100 nm, at 300 K": {"pure": 13.6, "with_defects": 7.39}, "with boundaries that limit free paths to 1000 nm, at 300 K": {"pure": 25.8, "with_defects": 11.8}}, "below_which_half_of_the_heat_is_carried_by_relaxation_times_at_300_K": {"frequency_THz": {"pure": 1.6}, "free_path_nm": {"pure": 250}}, "mean_scattering_rates_of_phonons_at_300_K_per_ns": {"0.5 THz": {"by_the_defects": 0.14, "by_their_mass_alone": 0.038, "by_their_bonds_alone": 0.097, "in_the_pure_crystal": 1.9}, "1 THz": {"by_the_defects": 3.6, "by_their_mass_alone": 1.2, "by_their_bonds_alone": 2.3, "in_the_pure_crystal": 5.0}, "1.5 THz": {"by_the_defects": 64, "by_their_mass_alone": 34, "by_their_bonds_alone": 25, "in_the_pure_crystal": 11}, "2 THz": {"by_the_defects": 89, "by_their_mass_alone": 39, "by_their_bonds_alone": 58, "in_the_pure_crystal": 44}, "3 THz": {"by_the_defects": 53, "by_their_mass_alone": 21, "by_their_bonds_alone": 47, "in_the_pure_crystal": 70}, "4 THz": {"by_the_defects": 99, "by_their_mass_alone": 12, "by_their_bonds_alone": 55, "in_the_pure_crystal": 130}}}, "lowest_resonance": "none up to 4.3 THz, below which over 90% of the pure crystal's heat is carried", "the_guest's_neighbours": [{"to": "4 As", "distance_Å": 2.48, "stretching_constant_eV_per_Å2": 10.0}], "Ga's_neighbours_in_the_pure_crystal": [{"to": "4 As", "distance_Å": 2.46, "stretching_constant_eV_per_Å2": 5.9}], "principal_stiffnesses_against_moving_that_atom_alone_eV_per_Å2": {"Ta": [16.9, 16.9, 16.9], "Ga in the pure crystal": [9.3, 9.3, 9.3]}}}, "agreement": "At 300 K, 1e20 of these defects per cm³ lower the mean conductivity by 50% in r²SCAN, 53% in HSE06 and 50% in PBEsol. So the methods agree closely on the added resistivity, whose largest value is 1.16 times the smallest. Beside that of the Ga that it replaces, the guest's mean stiffness is 81% higher in r²SCAN, 74% higher in HSE06 and 81% higher in PBEsol. In every method the changes of mass and of the bonds scatter about equally. None of them has a resonance in the range that was searched.", "structure": {"host": {"cell_in_Å": {"r²SCAN": {"a": 5.672}, "HSE06": {"a": 5.667}, "PBEsol": {"a": 5.683}}, "sites_in_r²SCAN": [["Ga", "4a", 0.0, 0.0, 0.0], ["As", "4c", 0.25, 0.25, 0.25]], "starting_structure": "a measured one from the Crystallography Open Database"}, "the_guest's_place_in_r²SCAN_as_fractions_of_the_cell": [0.0, 0.0, 0.0], "nearby_atoms_in_r²SCAN_in_Å_from_the_guest_with_x_along_a_and_y_in_the_plane_of_a_and_b": [["Ta", 0.0, 0.0, 0.0], ["As", 1.43, 1.43, 1.43], ["As", -1.43, -1.43, 1.43], ["As", -1.43, 1.43, -1.43], ["As", 1.43, -1.43, -1.43], ["Ga", 2.88, 2.88, -0.05], ["Ga", -2.88, -2.88, -0.05], ["Ga", -2.88, -0.05, -2.88], ["Ga", 0.05, 2.88, -2.88], ["Ga", 2.88, -0.05, 2.88], ["Ga", 0.05, -2.88, 2.88], ["Ga", 2.88, -2.88, 0.05], ["Ga", -0.05, -2.88, -2.88], ["Ga", 2.88, 0.05, -2.88], ["Ga", -2.88, 2.88, 0.05], ["Ga", -2.88, 0.05, 2.88], ["Ga", -0.05, 2.88, 2.88]]}, "notes": {"on all the methods": ["These values are for this defect alone, spread at random, with no clusters or precipitates. The higher concentrations may be far more than the crystal can dissolve.", "A charged defect comes with free carriers or with other defects that balance its charge, and their own scattering is left out, as is any heat that carriers conduct. For a shallow dopant, the free carriers can scatter more than the dopant does.", "The charge's pull on the ions is included only within the supercell. In 16 tests in r²SCAN, carrying it on to 11 Å by Coulomb's law typically raised the added resistivity by about 10% (from −4 to +21%), so it's probably a little low here, unless other charges screen that pull. The rates at the lowest frequencies typically rose by half, and at most nearly threefold, while some others fell. In 56 more tests it moved the lowest resonance by over 10% in about a tenth, and at most by a factor of two.", "Spin–orbit coupling is left out.", "In r²SCAN, the added resistivity at 1e20 per cm³ changes by 1.1% without the finest mesh of wavevectors, by relaxation times, and by 11% if the second neighbours' own force constants come from the strain alone.", "In the small supercell, one k-point leaves a force of up to 0.15 eV/Å in r²SCAN on the structure that was relaxed with several. So the defect feels its periodic images strongly there, and the other methods' differences from r²SCAN are less sure.", "The pure crystal's own force constants and scattering rates were calculated once beforehand, in 113 core-hours, which the runs below leave out.", "VASP prints its BRMIX warning once in a charged cell's first, rough run, since that starts from neutral atoms' density. That one is harmless."], "on r²SCAN": ["Left free, it lost some of the symmetry of r²SCAN's structure in the small supercell, but gained only 2 meV by that. The single k-point lacks that symmetry too and is the likely cause, so it was relaxed again with the symmetry held, and that is the structure used."]}, "run_times": ["r²SCAN relaxation in VASP, 3 runs (64 to 216 atoms): 384 to 1,097 s each on 32 vCPUs (Intel Xeon).", "r²SCAN relaxation in VASP (64 atoms): 69 s on 16 vCPUs (AMD EPYC).", "r²SCAN force constants in VASP (64 atoms): 2,693 s on 16 vCPUs (Intel Xeon).", "the change in the force constants, and the supercell's stability, 4 runs: 2 s each on 4 vCPUs (AMD EPYC).", "r²SCAN force constants in VASP, 2 runs (216 atoms): 1,595 to 1,625 s each on 32 vCPUs (AMD EPYC).", "the change in the force constants, matched between the supercells, 3 runs: 1 to 2 s each on 4 vCPUs (Intel Xeon).", "the T-matrix, and the Boltzmann equation in phono3py, 3 runs: 274 to 489 s each on 16 vCPUs (Intel Xeon).", "the scattering's phase shifts, for any resonances, 3 runs: 57 to 86 s each on 16 vCPUs (AMD EPYC).", "HSE06 relaxation in VASP (64 atoms): 408 s on 16 vCPUs (AMD EPYC).", "HSE06 force constants in VASP (64 atoms): 1,364 s on 16 vCPUs (AMD EPYC).", "PBEsol relaxation in VASP (64 atoms): 77 s on 16 vCPUs (AMD EPYC).", "PBEsol force constants in VASP (64 atoms): 200 s on 16 vCPUs (AMD EPYC)."]}